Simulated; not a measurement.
{"formula": "La2Ru", "space_group": "P4_2/mnm", "property": "orbital make-up of the electronic states", "method": {"name": "r²SCAN, with Löwdin's projections of the states", "program": "our DFT code", "known_error": "In our tests on 61 crystals, our DFT code and VASP agreed within 0.05 eV on a centre and 1 point on a share nine times in ten, but another choice of orbitals often changes a share by 10 to 60% of itself, and typically moves a centre by 0.1 eV, or by 0.3 for an early metal's d and 0.7 for a metal's p."}, "notes": ["Our DFT code projects the states on free atoms' orbitals, made orthogonal by Löwdin's method, and our own script averages over energy, so counts and shares are approximate.", "A shell's centre is the mean energy of the middle 80% of its filled states, over all its element's atoms, and its marks are the means around their 10% and 90% points. Its count includes its share of the bonds, so a formally empty shell has one too.", "Energies are from the Fermi level, and states are counted down to −12 eV, or −17 for La 5d. A shell may have gaps between its marks, so its centre is a mean and needn't be a level. Weight in a distant band can pull a mark far out, and the centre too.", "Densities of states are of both spins, and are converged to about 5%, except beside narrow peaks and in dips. Those at the Fermi level are averaged over about 0.1 eV, so beside a steep edge they take in its tail.", "The rest of the states lies in shells that aren't named, such as most elements' outer s, or in no orbital, as between the atoms. Most metals' empty p shells aren't projected on, so their neighbours' counts and shares take in part of that weight.", "The d shell of La is wide enough to take in part of the neighbours' states, so its weight in the filled states and at the Fermi level can be too high.", "The f shell of La is empty in the free atom, so its count is mixed in from other states, and its weight in the filled states and at the Fermi level depends much on the projection."], "caution": "The crystal's structure or ground state is in some doubt; see the notes after the results.", "structure": {"cell": {"a": 6.719, "c": 4.264}, "sites": [["La", "4f", 0.3017, 0.3017, 0], ["Ru", "2a", 0, 0, 0]], "relaxed_in": "r²SCAN", "starting_structure": "a calculated one from the Alexandria database"}, "values": {"filled_shells": {"La 5d": {"electrons_per_atom": 2.0, "centre_eV": -1.72, "lower_mark_eV": -2.8, "upper_mark_eV": -0.5}, "La 4f": {"electrons_per_atom": 0.2, "centre_eV": -1.68, "lower_mark_eV": -2.4, "upper_mark_eV": -0.7}, "Ru 4d": {"electrons_per_atom": 7.5, "centre_eV": -1.97, "lower_mark_eV": -2.7, "upper_mark_eV": -1.2}}, "states_at_the_fermi_level_per_eV_per_atom": 0.39, "mean_states_per_eV_per_atom_in_ranges_from_the_fermi_level": {"−1.5 to 0 eV": 1.0, "−0.3 to 0 eV": 0.27, "0 to 0.3 eV": 0.61, "0 to 1.5 eV": 1.26}, "shares_at_the_fermi_level_percent": {"La 5d": 58, "Ru 4d": 12, "La 4f": 6, "the rest": 24}, "states_at_the_fermi_level_per_eV_per_atom_of_its_element": {"La 5d": 0.34, "La 4f": 0.033, "Ru 4d": 0.15}}, "ground_state": {"method": "r²SCAN", "program": "our DFT code", "energy_above_hull_meV_per_atom": 36, "magnetic_order": "none"}, "notes_on_the_results": {"notes": ["Within 1.5 eV of the Fermi level the density of states, per eV and atom and averaged over about 0.1 eV, is highest (2.00) at +1.20 eV. Within 1.5 eV of the Fermi level it is lowest (0.24) at −0.15 eV.", "The remaining notes are on the crystal's structure and ground state.", "The crystal's relaxation began in space group Pnnm with 6 atoms in the primitive cell, and ended within 0.03 Å of the higher symmetry of space group P4_2/mnm.", "The crystal lies 36 meV per atom above another structure of this formula, one from OQMD in space group Pnma."]}, "run_times": {"this_property": ["Our DFT code, r²SCAN single point with density of states (6 atoms, 288 k-points, 1,600-point k-mesh for the density of states): 38 s on 16 vCPUs (Intel Xeon)."]}}